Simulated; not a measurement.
{"formula": "Ni2PdF8", "space_group": "C2/m", "property": "refractive index and optical absorption", "method": {"name": "r²SCAN+U by independent particles, moved to HSE06's gap, without excitons, local fields, phonons or spin–orbit coupling", "program": "dft", "known_error": "We have no test on magnets, and in our tests on 54 other crystals with direct gaps over 1.2 eV, it missed the refractive index measured below the gap by 3% on average."}, "notes": ["In a magnet one shift for all transitions is crude, and those within an ion's own shell, which colour many such crystals, are missing.", "The onsets share the error of HSE06's gap. In our tests on 44 magnetic insulators of 3d metals, HSE06 missed the measured gap, mostly an edge of absorption, by 0.7 eV on average, and was usually too wide.", "The remaining notes are on the crystal's structure and ground state.", "In our tests on five chlorides and bromides, the gap in r²SCAN with a U was up to 1.5 eV too narrow. We have tested no fluoride, whose gap may be several eV too narrow.", "r²SCAN+U can choose the wrong magnetic order, or give one to a crystal that really has none."], "values": {"refractive_index_at_long_wavelengths": 1.88, "electronic_permittivity": 3.52, "refractive_index_at_589_nm": 1.98, "refractive_index_at_589_nm_by_polarisation": {"at 7° from c": 1.82, "along b": 2.04, "nearly perpendicular to the bc plane": 2.07}, "birefringence_at_long_wavelengths": 0.187, "birefringence_at_589_nm": 0.249, "abbe_number": 9.2, "onset_of_direct_absorption_at_1_per_μm_eV": 3.18, "onset_above_band_gap_eV": 0.03, "onset_of_direct_absorption_at_10_per_μm_eV": 3.27, "direct_absorption_at_589_nm_per_μm": 0, "efficiency_of_an_ideal_solar_cell_0.5_μm_thick_by_direct_absorption_percent": 2.9}, "structure": {"cell": {"a": 9.162, "b": 6.687, "c": 4.16, "beta": 91.95}, "sites": [["Ni", "4i", 0.3825, 0, 0.2304], ["Pd", "2a", 0, 0, 0], ["F", "4i", 0.1711, 0, 0.2784], ["F", "4i", 0.402, 0, 0.7376], ["F", "8j", 0.1042, 0.2025, 0.7701]], "relaxed_in": "r²SCAN+U (U = 2.4 eV on Ni)", "starting_structure": "a calculated one from the Alexandria database"}, "ground_state": {"method": "r²SCAN+U", "program": "dft", "energy_above_hull_meV_per_atom": 69, "magnetic_order": "antiferromagnetic"}, "notes_on_the_results": {"notes": ["Every transition is moved up by 1.09 eV, which makes the least direct gap 3.17 eV, as in HSE06. That is also its band gap, to within 0.02 eV.", "The transition across r²SCAN+U's least direct gap is weak: its Kane energy 2|p|²/m is 0.03 eV, as a mean over polarisations. No transition at that point up to 3.0 eV higher has a mean Kane energy of 1 eV. But absorption is strong just above that gap, so the transition across the least direct gap doesn't describe the edge.", "The polarisations' onsets lie close together: their spread, from where one reaches 1 per μm to where all do, is 0.05 eV.", "Up to 10 eV, the mean ε₂, smoothed, has peaks of 3.2 at 3.5 eV, 2.5 at 5.8 eV and 4.2 at 7.2 eV.", "Sunlight (AM1.5G) offers 1.2 mA/cm² above the band gap of 3.15 eV, of which a film 500 nm thick on a mirror, with no reflection at its front, absorbs 1.1. With only the radiative loss of a perfect absorber with that gap, a film's efficiency would be 2.9%."]}, "run_times": {"this_property": ["HSE06 single point with band energies (22 atoms, 30 k-points, bands at 7 k-points, spin-polarised): 99 s on 16 vCPUs (AMD EPYC).", "r²SCAN+U single point with independent-particle optics, 2 runs (22 atoms, 144 k-points, spin-polarised): 37 s (1 k-point for the optics, 61 empty bands) and 24 min (89 empty bands) on 16 vCPUs (AMD EPYC).", "Together these used 6.9 vCPU-hours."]}}